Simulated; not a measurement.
{"formula": "Pu2NBr3", "space_group": "C2/m", "property": "relaxed structure and formation energy", "method": {"name": "r²SCAN+rVV10", "program": "dft", "known_error": "On compounds of Pa to Cm in our tests, with or without rVV10, it missed over 50 measured formation enthalpies by 0.07 to 0.08 eV per atom and 147 volumes by 2.2% on average."}, "notes": ["A learned potential took the relaxation's first steps, and DFT finished it. No distortion of lower symmetry was looked for, except any that an order of spins or orbitals brings, so the crystal may be unstable against one.", "The values with spin–orbit coupling rest on a further run, with no atom moved and the spins started along c. All the others leave it out. With Pa to Cm we haven't tested the coupling's effect on the formation energy against measurement, and it can differ much between functionals and between programs.", "The hull is built from a list of measured and predicted phases of these elements, in the same method. Most of those were relaxed by a learned potential and then loosely by DFT, which in a few left the potential's cell as it was.", "In our tests the cohesive energies of Th to Cm missed by up to 1 eV per atom.", "The density takes Pu's mass number as 244.", "A label such as Pu1 counts that element's sites, in the structure's order.", "Our list of phases has no other structure of this formula, so none was compared.", "A partly filled 5f shell has several states in r²SCAN, and a calculation can end in one that is up to 0.1 eV per atom above the lowest, with another gap and another ranking of the magnetic orders.", "The moments on plutonium are the spins alone, without the orbital moment, which opposes the spin and is usually as large or larger. The real moments on plutonium, and their order, may be quite different, or they may vanish. With five 5f electrons plutonium's real moment is about 1 μB at most, and with six it is zero, so a larger spin here doesn't mean a larger real moment.", "Plutonium has no stable isotope, so this crystal is radioactive.", "Its two gaps alone don't show whether spin–orbit coupling has inverted the bands.", "r²SCAN+rVV10 can choose the wrong magnetic order, or give one to a crystal that really has none."], "caution": "Some of these results are doubtful; see the notes after them.", "values": {"formation_energy_eV_per_atom": -1.878, "energy_above_hull_meV_per_atom": 0, "cohesive_energy_eV_per_atom": 4.65, "band_gap_eV": 0.29, "gap_is_direct": true, "least_direct_gap_eV": 0.29, "density_g_per_cm3": 7.88, "volume_Å3_per_atom": 26.04, "magnetic_order": "ferromagnetic", "kind_of_order_is_decided_in_this_method": false, "net_moment_μB_per_formula_unit": 10.0, "formation_energy_with_spin_orbit_eV_per_atom": -1.851, "band_gap_with_spin_orbit_eV": 0.21, "dimensions_of_bonding": 3, "is_polar": false, "nearest_neighbours_Å": {"Pu–N": 2.28, "Pu–Br": 2.96}, "neighbours": {"Pu1": "2 N at 2.28 and 2.29 Å (81° apart), 5 Br (2 at 2.96, 2 at 2.97 and 1 at 3.53 Å) and 1 Pu at 3.48 Å", "Pu2": "2 N at 2.36 Å (113° apart) and 5 Br at 2.97 to 3.06 Å", "N": "4 Pu (1 at 2.28, 1 at 2.29 and 2 at 2.36 Å)", "Br1": "3 Pu (2 at 3.05 and 1 at 3.06 Å)", "Br2": "4 Pu (2 at 2.97, 1 at 2.98 and 1 at 3.53 Å)", "Br3": "3 Pu (2 at 2.96 and 1 at 2.97 Å)"}, "lowest_mixture_of_other_formulas": [{"formula": "Pu2Br5", "space_group": "P2_1/m", "share_of_atoms": 0.583, "formation_energy_eV_per_atom": -1.935, "structure_is_by_analogy": true}, {"formula": "Pu2N2Br", "space_group": "P-3m1", "share_of_atoms": 0.417, "formation_energy_eV_per_atom": -1.755, "structure_is_from": "Alexandria"}], "energy_above_that_mixture_meV_per_atom": -18}, "structure": {"cell": {"a": 16.696, "b": 3.938, "c": 10.931, "beta": 119.58}, "sites": [["Pu", "4i", 0.0839, 0, 0.4497], ["Pu", "4i", 0.3684, 0, 0.2161], ["N", "4i", 0.0723, 0, 0.6499], ["Br", "4i", 0.1604, 0, 0.0151], ["Br", "4i", 0.2699, 0, 0.3813], ["Br", "4i", 0.4499, 0, 0.7727]], "relaxed_in": "r²SCAN+rVV10", "before_relaxation": {"source": "a calculated one from the Alexandria database", "space_group": "C2/m", "cell": {"a": 18.348, "b": 3.931, "c": 11.477, "beta": 123.93}, "sites": [["Pu", "4i", 0.0758, 0, 0.457], ["Pu", "4i", 0.3681, 0, 0.2204], ["N", "4i", 0.0704, 0, 0.6465], ["Br", "4i", 0.1677, 0, 0.0079], ["Br", "4i", 0.2819, 0, 0.3791], ["Br", "4i", 0.463, 0, 0.762]]}}, "notes_on_the_results": {"notes": ["Through its 2 N and 5 Br, Pu1 shares edges with 9 Pu, and a corner with 1 Pu. Through its 2 N and 5 Br, Pu2 shares edges with 8 Pu, and a corner with 1 Pu.", "The crystal's strongest bonds, judged by their lengths, formed layers before its relaxation, and now form a three-dimensional network. A bond that joins them, Pu–Br, has shortened from 4.34 to 3.53 Å.", "The formation energy is relative to distorted δ-Pu (not its usual form, antiferromagnetic in r²SCAN+rVV10, unlike the real metal), N₂ molecules and solid Br₂.", "The magnetic order is undecided, since the lowest states are too close to rank with confidence.", "The band gap is direct, at the zone-boundary point k = (0.5, 0.5, −0.5). Both edges of the gap belong to the majority spin. The conduction bands are as low at a point near k = (0.02, 0.46, −0.49), to within 0.01 eV. r²SCAN puts the filled 5f levels of plutonium too high and the empty ones too low, so the real gap may be much wider than r²SCAN's, as it was by 1.5 to 2 eV in our tests of three dioxides. Here k is in the reciprocal axes of the conventional cell."]}, "run_times": {"relaxation_and_ground_state": ["The learned potential PET-OMat, first guess at the structure, which DFT may not use (12 atoms): 8 s on 4 vCPUs (AMD EPYC).", "r²SCAN+rVV10 single point, 7 runs (12 atoms, spin-polarised): from 1.7 min to 3.6 min (both of those: 40 k-points, light settings) on 4 vCPUs (AMD EPYC), summing to 18 min.", "r²SCAN+rVV10 single point, 30 runs (spin-polarised): from 53 s (12 atoms, 81 k-points, light settings) to 5.9 min (24 atoms, 40 k-points, light settings) on 16 vCPUs, summing to 76 min.", "r²SCAN+rVV10 relaxation, 8 runs (spin-polarised): from 3.4 min (12 atoms, 81 k-points, 3 steps) to 11 min (24 atoms, 80 k-points, 2 steps) on 16 vCPUs (AMD EPYC), summing to 54 min.", "r²SCAN+rVV10 relaxation (24 atoms, 36 k-points, spin-polarised, 11 steps): 22 min on 32 vCPUs (AMD EPYC).", "r²SCAN+rVV10 relaxation, with its SCF unconverged (24 atoms, 36 k-points, spin-polarised): 3.3 min on 16 vCPUs (AMD EPYC).", "r²SCAN+rVV10 single point with band energies, 3 runs (12 atoms, spin-polarised): from 93 s (40 k-points, bands at 14 k-points) to 4.7 min (160 k-points, bands at 38 k-points) on 16 vCPUs (AMD EPYC), summing to 10 min.", "r²SCAN+rVV10+SOC single point with band energies, 2 runs (12 atoms, 40 k-points): 10 min (bands at 14 k-points) and 11 min (with a search for the band edges over many further k-points) on 16 vCPUs.", "Together these used 57 vCPU-hours."]}}